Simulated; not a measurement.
{"formula": "La5Ir3Al2", "space_group": "I2_13", "property": "Mössbauer parameters", "of": {"nucleus": "193Ir"}, "method": {"name": "r²SCAN", "program": "dft", "known_error": "These runs use the DFT code's usual PAW data, as the ground state did."}, "notes": ["The hyperfine field rests on the calculated magnetic order, leaves out its orbital and dipolar parts, which can be as large, and isn't given as a value. It has hardly been tested at this nucleus, and may be several times off.", "Spin–orbit coupling is left out, which can move the gradients at and beside Ir. In our tests it moved some heavy elements' by next to nothing, and Bi's in Bi₂Se₃ by over half.", "The gradients are those of the magnetic state, whose order, uneven filling of the orbitals or slight distortion can give a site a gradient or an asymmetry that the structure's symmetry forbids."], "caution": "The crystal's structure or ground state is in some doubt; see the notes after the results.", "values": {"sites": {"Ir": {"isomer_shift_mm_per_s": 2.06, "quadrupole_splitting_mm_per_s": 6.98, "Vzz_1e21_V_per_m2": 43.0, "asymmetry": 0.56, "Vzz_axis": "at 89° to its shortest bond (to Al)", "contact_hyperfine_field_T": null}}}, "structure": {"cell": {"a": 10.025}, "sites": [["La", "8a", 0.1069, 0.1069, 0.1069], ["La", "12b", 0.438, 0, 0.25], ["Ir", "12b", 0.8656, 0, 0.25], ["Al", "8a", 0.2992, 0.2992, 0.2992]], "relaxed_in": "r²SCAN", "starting_structure": "a guess, made by putting other elements into another crystal's structure, and relaxing or resizing it with learned potentials"}, "ground_state": {"method": "r²SCAN", "program": "dft", "energy_above_hull_meV_per_atom": 0, "magnetic_order": "ferromagnetic"}, "notes_on_the_results": {"notes": ["The parameters are for atoms at rest. Velocities are for the γ ray of 73 keV. The splitting has the sign of eQVzz, for the ground level's tabulated quadrupole moment Q of +751 mb (Stone, IAEA, INDC(NDS)-0833, 2021).", "At Ir the calculation gives a contact hyperfine field of +4.0 T, counted as positive along the crystal's net spin moment.", "By Löwdin's projections in the DFT code, Ir's d orbitals hold 8.07 electrons, and dxy + dx²−y² − (dxz + dyz)/2 − dz² is 0.00, with z along the axis of Vzz. These counts move charge from anions to cations, so they compare only between sites with like neighbours, and to about 0.03 electron. A positive imbalance makes Vzz more positive, but uneven p orbitals, which aren't counted, often outweigh it.", "The isomer shift is against Ir metal, from the density at the nucleus by a straight line that is fitted to the measured shifts of 7 sites. So few sites make the known error itself unsure, and five of them are complex ions, which we calculated in salts of our own choice.", "The remaining notes are on the crystal's structure and ground state.", "DFT often gives a metal weak moments that the real one lacks, so this one's may not be real."]}, "run_times": {"this_property": ["r²SCAN single point with electric field gradients (20 atoms, 8×8×8 k-mesh, spin-polarised): 2.1 min on 16 vCPUs (Intel Xeon).", "r²SCAN single point with electric field gradients on a coarser k-mesh as a check (20 atoms, 6×6×6 k-mesh, spin-polarised): 7.2 min on 4 vCPUs (Intel Xeon).", "r²SCAN single point (20 atoms, 6×6×6 k-mesh, spin-polarised): 45 s on 16 vCPUs (AMD EPYC).", "Together these used 74 vCPU-minutes."]}}